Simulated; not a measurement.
{"series": "Hf0.5Zr0.5O2 with 1 X on cation sites and 1 F on anion sites, in a cell of 32 formula units, stress-free", "what_changes": "the element X", "about": "These values are gathered from the members' own records, and the series may have further members that aren't given here. A pair of members is compared in the methods that have both. The methods disagree on it if two put it in opposite orders, each by more than any stated margin, and it's otherwise too close to tell if one is within that margin. Signs are counted likewise. A percentage is null where the mean size is within the margin. Agreement between methods doesn't show that they're right.", "quantities": [{"quantity": "the monoclinic (P2₁/c) phase's energy over the polar phase's, in meV per formula unit", "methods_and_checks": ["DFT, from structures that the learned potential PET-MAD proposed. Each semilocal functional has its own relaxations, and any other method is a single point on those of r²SCAN+rVV10. The nearest checks against measurements follow, for r²SCAN+rVV10. The tetragonal phase's energy over the monoclinic's at 0 K, against the heats of that change in hot HfO2 and ZrO2: 28% too high on 2 values (mark 30%); the change is 98% off. This missed our marks. Whether the dopants with which one lab found a high remanent polarisation (Y, La, Sr, Ba, Nd, Sm and Er) favour polar over monoclinic HfO2, at 6.25%, more than those with a low one (Al, Ga, In, Mg, Co and Ni): 42 of 42 pairs go the right way. This met our marks. The order within either group wasn't tested. Which way HfO2's phases move with more Y, Sr, Ba, Mg or Ce, against experiment: 5 of 6 go the right way. This met our marks. The wrong one is Mg's."], "members": [{"member": "Al", "r²SCAN+rVV10": -36.7, "r²SCAN": -53.3, "PBEsol": -54.5, "LDA": -42.6, "HSE06": -64.6}, {"member": "Ga", "r²SCAN+rVV10": -38.2, "r²SCAN": -55.2, "PBEsol": -55.0, "LDA": -42.3, "HSE06": -65.6}, {"member": "Sc", "r²SCAN+rVV10": -37.7, "r²SCAN": -54.5, "PBEsol": -55.2, "LDA": -42.9, "HSE06": -64.8}, {"member": "Y", "r²SCAN+rVV10": -35.6, "r²SCAN": -52.3, "PBEsol": -53.2, "LDA": -40.8, "HSE06": -62.7}, {"member": "La", "r²SCAN+rVV10": -31.0, "r²SCAN": -47.4, "PBEsol": -48.5, "LDA": -35.8, "HSE06": -57.3}, {"member": "Gd", "r²SCAN+rVV10": -34.7, "r²SCAN": -51.4, "PBEsol": -52.4, "HSE06": -61.5}]}, {"quantity": "the tetragonal (P4₂/nmc) phase's energy over the polar phase's, in meV per formula unit", "methods_and_checks": ["DFT, from structures that the learned potential PET-MAD proposed. Each semilocal functional has its own relaxations, and any other method is a single point on those of r²SCAN+rVV10. The nearest checks against measurements follow, for r²SCAN+rVV10. The tetragonal phase's energy over the monoclinic's at 0 K, against the heats of that change in hot HfO2 and ZrO2: 28% too high on 2 values (mark 30%); the change is 98% off. This missed our marks. Whether the dopants with which one lab found a high remanent polarisation (Y, La, Sr, Ba, Nd, Sm and Er) favour polar over monoclinic HfO2, at 6.25%, more than those with a low one (Al, Ga, In, Mg, Co and Ni): 42 of 42 pairs go the right way. This met our marks. The order within either group wasn't tested. Which way HfO2's phases move with more Y, Sr, Ba, Mg or Ce, against experiment: 5 of 6 go the right way. This met our marks. The wrong one is Mg's."], "members": [{"member": "Al", "note": "Its own record lists a doubt. Of the Hf and Zr that could have eight bonds in the tetragonal cell, fewer keep them in r²SCAN (55%) than in r²SCAN+rVV10 (100%). So that cell has distorted there, and part of the difference between the functionals is one of structure.", "r²SCAN+rVV10": 39.1, "PBEsol": 38.0, "LDA": 26.2, "HSE06": 40.1}, {"member": "Ga", "note": "Its own record lists a doubt. Of the Hf and Zr that could have eight bonds in the tetragonal cell, fewer keep them in r²SCAN (52%) than in r²SCAN+rVV10 (94%). So that cell has distorted there, and part of the difference between the functionals is one of structure.", "r²SCAN+rVV10": 38.9, "PBEsol": 37.7, "LDA": 27.0, "HSE06": 40.3}, {"member": "Sc", "r²SCAN+rVV10": 56.9, "r²SCAN": 59.3, "PBEsol": 53.4, "LDA": 42.1, "HSE06": 57.3}, {"member": "Y", "r²SCAN+rVV10": 52.3, "r²SCAN": 54.9, "PBEsol": 49.2, "LDA": 37.3, "HSE06": 53.4}, {"member": "La", "r²SCAN+rVV10": 49.6, "r²SCAN": 51.4, "PBEsol": 45.8, "LDA": 35.0, "HSE06": 50.2}, {"member": "Gd", "r²SCAN+rVV10": 51.8, "r²SCAN": 54.2, "PBEsol": 48.7, "LDA": 37.0, "HSE06": 52.7}]}, {"quantity": "the polar phase's gap, in eV", "methods_and_checks": ["DFT, from structures that the learned potential PET-MAD proposed. Each semilocal functional has its own relaxations, and any other method is a single point on those of r²SCAN+rVV10. The gap counts a defect's level. The nearest checks against measurements follow. The HSE06 gap, against a film of Hf0.5Zr0.5O2: 6% too high on 1 value (mark 10%). This met our marks."], "members": [{"member": "Al", "r²SCAN+rVV10": 4.6, "r²SCAN": 4.6, "PBEsol": 4.06, "LDA": 4.07, "HSE06": 5.74}, {"member": "Ga", "r²SCAN+rVV10": 4.53, "r²SCAN": 4.54, "PBEsol": 3.98, "LDA": 3.99, "HSE06": 5.67}, {"member": "Sc", "r²SCAN+rVV10": 4.55, "r²SCAN": 4.55, "PBEsol": 4.01, "LDA": 4.03, "HSE06": 5.69}, {"member": "Y", "r²SCAN+rVV10": 4.57, "r²SCAN": 4.57, "PBEsol": 4.02, "LDA": 4.04, "HSE06": 5.7}, {"member": "La", "r²SCAN+rVV10": 4.55, "r²SCAN": 4.55, "PBEsol": 4.0, "LDA": 4.02, "HSE06": 5.69}, {"member": "Gd", "r²SCAN+rVV10": 4.57, "r²SCAN": 4.56, "PBEsol": 4.02, "LDA": 4.04, "HSE06": 5.7}], "agreement": {"margin": 0.03, "all methods": {"on_each_member's_sign": {"agree": 6, "disagree": 0}, "on_each_pair's_order": {"agree": 3, "disagree": 0, "too_close_to_tell": 12}}, "r²SCAN against r²SCAN+rVV10": {"on_each_member's_sign": {"agree": 6, "disagree": 0}, "on_each_pair's_order": {"agree": 3, "disagree": 0, "too_close_to_tell": 12}, "mean_difference": 0.0, "mean_absolute_difference_as_percent_of_the_mean_size": 0.1, "mean_absolute_difference_in_changes_between_members_as_percent_of_their_mean_size": null}, "PBEsol against r²SCAN+rVV10": {"on_each_member's_sign": {"agree": 6, "disagree": 0}, "on_each_pair's_order": {"agree": 5, "disagree": 0, "too_close_to_tell": 10}, "mean_difference": -0.547, "mean_absolute_difference_as_percent_of_the_mean_size": 12.0, "mean_absolute_difference_in_changes_between_members_as_percent_of_their_mean_size": null}, "LDA against r²SCAN+rVV10": {"on_each_member's_sign": {"agree": 6, "disagree": 0}, "on_each_pair's_order": {"agree": 5, "disagree": 0, "too_close_to_tell": 10}, "mean_difference": -0.53, "mean_absolute_difference_as_percent_of_the_mean_size": 11.6, "mean_absolute_difference_in_changes_between_members_as_percent_of_their_mean_size": null}, "HSE06 against r²SCAN+rVV10": {"on_each_member's_sign": {"agree": 6, "disagree": 0}, "on_each_pair's_order": {"agree": 3, "disagree": 0, "too_close_to_tell": 12}, "mean_difference": 1.14, "mean_absolute_difference_as_percent_of_the_mean_size": 24.9, "mean_absolute_difference_in_changes_between_members_as_percent_of_their_mean_size": null}}}, {"quantity": "the barrier to uniform reversal by the tetragonal structure, in meV per formula unit", "methods_and_checks": ["DFT, from structures that the learned potential PET-MAD proposed. Each semilocal functional has its own relaxations, and any other method is a single point on those of r²SCAN+rVV10. A barrier is its top over the starting state, so it leaves out the larger climb from any lower structure on the way. Barriers have no measured values. The nearest checks against measurements follow, for r²SCAN+rVV10. The steepest slope of a uniform reversal's energy against its polarisation, on the route where it's least, against the coercive fields along c of (111) HfO2 films with Ce, Y or Zr: 7.7 times as large on 5 values (mark 50%). This missed our marks. Films switch by nuclei and moving walls."], "members": [{"member": "Al", "note": "Its own record lists a doubt. In r²SCAN the band by the tetragonal structure settled on another way than in r²SCAN+rVV10, so its top (54.7 meV per formula unit) isn't counted as this route's barrier.", "r²SCAN+rVV10": 52.3, "PBEsol": 50.8, "LDA": 49.3, "HSE06": 49.3}, {"member": "Ga", "r²SCAN+rVV10": 52.2, "r²SCAN": 57.7, "PBEsol": 50.5, "LDA": 49.0, "HSE06": 49.8}, {"member": "Sc", "r²SCAN+rVV10": 63.7, "r²SCAN": 62.8, "PBEsol": 60.3, "LDA": 57.8, "HSE06": 60.9}, {"member": "Y", "r²SCAN+rVV10": 60.4, "r²SCAN": 59.2, "PBEsol": 57.3, "LDA": 54.9, "HSE06": 57.8}, {"member": "La", "r²SCAN+rVV10": 57.2, "r²SCAN": 57.7, "PBEsol": 53.6, "LDA": 52.0, "HSE06": 54.3}, {"member": "Gd", "r²SCAN+rVV10": 59.3, "r²SCAN": 57.9, "PBEsol": 56.3, "LDA": 54.0, "HSE06": 56.5}], "agreement": {"margin": 2.0, "all methods": {"on_each_member's_sign": {"agree": 6, "disagree": 0}, "on_each_pair's_order": {"agree": 8, "disagree": 0, "too_close_to_tell": 7}}, "PBEsol against r²SCAN+rVV10": {"on_each_member's_sign": {"agree": 6, "disagree": 0}, "on_each_pair's_order": {"agree": 13, "disagree": 0, "too_close_to_tell": 2}, "mean_difference": -2.72, "mean_absolute_difference_as_percent_of_the_mean_size": 4.7, "mean_absolute_difference_in_changes_between_members_as_percent_of_their_mean_size": 18.7}, "LDA against r²SCAN+rVV10": {"on_each_member's_sign": {"agree": 6, "disagree": 0}, "on_each_pair's_order": {"agree": 12, "disagree": 0, "too_close_to_tell": 3}, "mean_difference": -4.68, "mean_absolute_difference_as_percent_of_the_mean_size": 8.1, "mean_absolute_difference_in_changes_between_members_as_percent_of_their_mean_size": 25.6}, "HSE06 against r²SCAN+rVV10": {"on_each_member's_sign": {"agree": 6, "disagree": 0}, "on_each_pair's_order": {"agree": 13, "disagree": 0, "too_close_to_tell": 2}, "mean_difference": -2.75, "mean_absolute_difference_as_percent_of_the_mean_size": 4.8, "mean_absolute_difference_in_changes_between_members_as_percent_of_their_mean_size": 4.6}, "r²SCAN against r²SCAN+rVV10": {"on_each_member's_sign": {"agree": 5, "disagree": 0}, "on_each_pair's_order": {"agree": 4, "disagree": 0, "too_close_to_tell": 6}, "mean_difference": 0.5, "mean_absolute_difference_as_percent_of_the_mean_size": 3.2, "mean_absolute_difference_in_changes_between_members_as_percent_of_their_mean_size": 59.2}}}, {"quantity": "the barrier to uniform reversal across the cation planes, in meV per formula unit", "methods_and_checks": ["DFT, from structures that the learned potential PET-MAD proposed. Each semilocal functional has its own relaxations, and any other method is a single point on those of r²SCAN+rVV10. A barrier is its top over the starting state, so it leaves out the larger climb from any lower structure on the way. Barriers have no measured values. The nearest checks against measurements follow, for r²SCAN+rVV10. The steepest slope of a uniform reversal's energy against its polarisation, on the route where it's least, against the coercive fields along c of (111) HfO2 films with Ce, Y or Zr: 7.7 times as large on 5 values (mark 50%). This missed our marks. Films switch by nuclei and moving walls."], "members": [{"member": "Al", "r²SCAN+rVV10": 141.2, "r²SCAN": 155.3, "PBEsol": 144.1, "LDA": 139.2, "HSE06": 174.0}, {"member": "Ga", "r²SCAN+rVV10": 138.4, "r²SCAN": 152.0, "PBEsol": 142.5, "LDA": 138.7, "HSE06": 171.1}, {"member": "Sc", "r²SCAN+rVV10": 143.5, "r²SCAN": 156.1, "PBEsol": 147.2, "LDA": 144.2, "HSE06": 175.1}, {"member": "Y", "r²SCAN+rVV10": 144.4, "r²SCAN": 157.1, "PBEsol": 148.8, "LDA": 145.8, "HSE06": 176.8}, {"member": "La", "r²SCAN+rVV10": 142.0, "r²SCAN": 154.3, "PBEsol": 146.1, "LDA": 143.1, "HSE06": 174.0}, {"member": "Gd", "r²SCAN+rVV10": 143.3, "r²SCAN": 156.0, "PBEsol": 147.9, "LDA": 144.8, "HSE06": 175.7}], "agreement": {"margin": 2.0, "all methods": {"on_each_member's_sign": {"agree": 6, "disagree": 0}, "on_each_pair's_order": {"agree": 5, "disagree": 0, "too_close_to_tell": 10}}, "r²SCAN against r²SCAN+rVV10": {"on_each_member's_sign": {"agree": 6, "disagree": 0}, "on_each_pair's_order": {"agree": 6, "disagree": 0, "too_close_to_tell": 9}, "mean_difference": 13.0, "mean_absolute_difference_as_percent_of_the_mean_size": 9.1, "mean_absolute_difference_in_changes_between_members_as_percent_of_their_mean_size": 31.4}, "PBEsol against r²SCAN+rVV10": {"on_each_member's_sign": {"agree": 6, "disagree": 0}, "on_each_pair's_order": {"agree": 8, "disagree": 0, "too_close_to_tell": 7}, "mean_difference": 3.97, "mean_absolute_difference_as_percent_of_the_mean_size": 2.8, "mean_absolute_difference_in_changes_between_members_as_percent_of_their_mean_size": 27.7}, "LDA against r²SCAN+rVV10": {"on_each_member's_sign": {"agree": 6, "disagree": 0}, "on_each_pair's_order": {"agree": 8, "disagree": 0, "too_close_to_tell": 7}, "mean_difference": 0.5, "mean_absolute_difference_as_percent_of_the_mean_size": 0.8, "mean_absolute_difference_in_changes_between_members_as_percent_of_their_mean_size": 55.5}, "HSE06 against r²SCAN+rVV10": {"on_each_member's_sign": {"agree": 6, "disagree": 0}, "on_each_pair's_order": {"agree": 7, "disagree": 0, "too_close_to_tell": 8}, "mean_difference": 32.3, "mean_absolute_difference_as_percent_of_the_mean_size": 22.7, "mean_absolute_difference_in_changes_between_members_as_percent_of_their_mean_size": 21.2}}}, {"quantity": "the barrier on the lowest free path found, in meV per formula unit", "methods_and_checks": ["DFT, from structures that the learned potential PET-MAD proposed. Each semilocal functional has its own relaxations, and any other method is a single point on those of r²SCAN+rVV10. A barrier is its top over the starting state, so it leaves out the larger climb from any lower structure on the way. On a free path the rows of atoms needn't reverse in step, so its barrier depends on the cell's size. The main method is r²SCAN+rVV10. The other methods have only the saddle that is highest in the main one. Barriers have no measured values. The nearest checks against measurements follow, for r²SCAN+rVV10. The steepest slope of a uniform reversal's energy against its polarisation, on the route where it's least, against the coercive fields along c of (111) HfO2 films with Ce, Y or Zr: 7.7 times as large on 5 values (mark 50%). This missed our marks. Films switch by nuclei and moving walls."], "members": [{"member": "Al", "r²SCAN+rVV10": 46.4, "r²SCAN": 45.4, "PBEsol": 45.4, "LDA": 42.0, "HSE06": 44.5}, {"member": "Ga", "note": "Its rows are in step at its top.", "r²SCAN+rVV10": 49.2, "r²SCAN": 48.2, "PBEsol": 47.6, "LDA": 44.6, "HSE06": 47.5}, {"member": "Sc", "r²SCAN+rVV10": 55.2, "r²SCAN": 59.5, "PBEsol": 54.6, "LDA": 54.4, "HSE06": 65.7}, {"member": "Y", "r²SCAN+rVV10": 54.9, "r²SCAN": 59.1, "PBEsol": 54.2, "LDA": 54.1}, {"member": "La", "r²SCAN+rVV10": 51.0, "r²SCAN": 51.9, "PBEsol": 48.0, "LDA": 50.8}, {"member": "Gd", "r²SCAN+rVV10": 54.7, "r²SCAN": 59.0, "PBEsol": 54.1, "LDA": 54.0}]}, {"quantity": "the polarisation that reverses by the tetragonal structure, in μC/cm²", "methods_and_checks": ["DFT, from structures that the learned potential PET-MAD proposed. Each semilocal functional has its own relaxations, and any other method is a single point on those of r²SCAN+rVV10. The nearest checks against measurements follow, for r²SCAN+rVV10. The polarisation by the tetragonal route, against spontaneous ones inferred from Y-doped HfO2 films: 12% off on 3 values (mark 20%). This met our marks. That polarisation, against √3 times the remanent one of (111) HfO2 films with Ce, Y or Zr: 2.1 times as large on 5 values (mark 20%); the changes are 46% off; 2 of 2 go the right way. This missed our marks. A remanent value counts only the part of a film that is polar and switches."], "members": [{"member": "Al", "r²SCAN+rVV10": 49.9, "r²SCAN": 47.8, "PBEsol": 50.8, "LDA": 53.4}, {"member": "Ga", "r²SCAN+rVV10": 50.4, "r²SCAN": 48.4, "PBEsol": 51.1, "LDA": 53.5}, {"member": "Sc", "r²SCAN+rVV10": 52.5, "r²SCAN": 50.7, "PBEsol": 53.1, "LDA": 55.2}, {"member": "Y", "r²SCAN+rVV10": 51.9, "r²SCAN": 50.2, "PBEsol": 52.6, "LDA": 54.7}, {"member": "La", "r²SCAN+rVV10": 51.4, "r²SCAN": 49.5, "PBEsol": 51.9, "LDA": 54.0}, {"member": "Gd", "r²SCAN+rVV10": 52.1, "r²SCAN": 50.1, "PBEsol": 52.5, "LDA": 54.6}], "agreement": {"margin": 0.3, "all methods": {"on_each_member's_sign": {"agree": 6, "disagree": 0}, "on_each_pair's_order": {"agree": 13, "disagree": 0, "too_close_to_tell": 2}}, "r²SCAN against r²SCAN+rVV10": {"on_each_member's_sign": {"agree": 6, "disagree": 0}, "on_each_pair's_order": {"agree": 14, "disagree": 0, "too_close_to_tell": 1}, "mean_difference": -1.92, "mean_absolute_difference_as_percent_of_the_mean_size": 3.7, "mean_absolute_difference_in_changes_between_members_as_percent_of_their_mean_size": 14.5}, "PBEsol against r²SCAN+rVV10": {"on_each_member's_sign": {"agree": 6, "disagree": 0}, "on_each_pair's_order": {"agree": 13, "disagree": 0, "too_close_to_tell": 2}, "mean_difference": 0.633, "mean_absolute_difference_as_percent_of_the_mean_size": 1.2, "mean_absolute_difference_in_changes_between_members_as_percent_of_their_mean_size": 17.2}, "LDA against r²SCAN+rVV10": {"on_each_member's_sign": {"agree": 6, "disagree": 0}, "on_each_pair's_order": {"agree": 13, "disagree": 0, "too_close_to_tell": 2}, "mean_difference": 2.87, "mean_absolute_difference_as_percent_of_the_mean_size": 5.6, "mean_absolute_difference_in_changes_between_members_as_percent_of_their_mean_size": 35.5}}}, {"quantity": "the polarisation that reverses across the cation planes, in μC/cm²", "methods_and_checks": ["DFT, from structures that the learned potential PET-MAD proposed. Each semilocal functional has its own relaxations, and any other method is a single point on those of r²SCAN+rVV10. The nearest checks against measurements follow, for r²SCAN+rVV10. The polarisation by the tetragonal route, against spontaneous ones inferred from Y-doped HfO2 films: 12% off on 3 values (mark 20%). This met our marks. That polarisation, against √3 times the remanent one of (111) HfO2 films with Ce, Y or Zr: 2.1 times as large on 5 values (mark 20%); the changes are 46% off; 2 of 2 go the right way. This missed our marks. A remanent value counts only the part of a film that is polar and switches."], "members": [{"member": "Al", "r²SCAN+rVV10": 69.4, "r²SCAN": 70.8, "PBEsol": 69.0, "LDA": 68.5}, {"member": "Ga", "r²SCAN+rVV10": 68.7, "r²SCAN": 70.1, "PBEsol": 68.3, "LDA": 67.9}, {"member": "Sc", "r²SCAN+rVV10": 66.4, "r²SCAN": 67.5, "PBEsol": 66.1, "LDA": 65.9}, {"member": "Y", "r²SCAN+rVV10": 66.3, "r²SCAN": 67.5, "PBEsol": 66.1, "LDA": 65.9}, {"member": "La", "r²SCAN+rVV10": 66.4, "r²SCAN": 67.8, "PBEsol": 66.4, "LDA": 66.1}, {"member": "Gd", "r²SCAN+rVV10": 66.0, "r²SCAN": 67.5, "PBEsol": 66.0, "LDA": 65.8}], "agreement": {"margin": 0.3, "all methods": {"on_each_member's_sign": {"agree": 6, "disagree": 0}, "on_each_pair's_order": {"agree": 9, "disagree": 0, "too_close_to_tell": 6}}, "r²SCAN against r²SCAN+rVV10": {"on_each_member's_sign": {"agree": 6, "disagree": 0}, "on_each_pair's_order": {"agree": 9, "disagree": 0, "too_close_to_tell": 6}, "mean_difference": 1.33, "mean_absolute_difference_as_percent_of_the_mean_size": 2.0, "mean_absolute_difference_in_changes_between_members_as_percent_of_their_mean_size": 10.7}, "PBEsol against r²SCAN+rVV10": {"on_each_member's_sign": {"agree": 6, "disagree": 0}, "on_each_pair's_order": {"agree": 10, "disagree": 0, "too_close_to_tell": 5}, "mean_difference": -0.217, "mean_absolute_difference_as_percent_of_the_mean_size": 0.3, "mean_absolute_difference_in_changes_between_members_as_percent_of_their_mean_size": 13.6}, "LDA against r²SCAN+rVV10": {"on_each_member's_sign": {"agree": 6, "disagree": 0}, "on_each_pair's_order": {"agree": 9, "disagree": 0, "too_close_to_tell": 6}, "mean_difference": -0.517, "mean_absolute_difference_as_percent_of_the_mean_size": 0.8, "mean_absolute_difference_in_changes_between_members_as_percent_of_their_mean_size": 21.1}}}]}